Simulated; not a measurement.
{"formula": "YScSb", "space_group": "P4/nmm", "property": "Bader charges", "method": {"name": "r²SCAN, with Bader's analysis of the density", "program": "our DFT code", "known_error": "In our tests on over 100 crystals, our DFT code's and VASP's mean charges of an element differed by 0.01 e in the median, and by about 0.3 e at most, in perchlorates, where our DFT code's match a calculation with all the electrons."}, "notes": ["A Bader charge is not an oxidation state: in a salt it's usually smaller, and in an alloy it also counts how the atoms share the space.", "Our own script averages the atoms' charges, and gives any maximum of the density on a bond between two like atoms of a non-metal or metalloid to those atoms.", "Electrons between the atoms, as in an electride, count as an atom's unless the density has a maximum there.", "The values leave out spin–orbit coupling."], "caution": "Some of these results are doubtful; see the notes after them.", "values": {"mean_charges_e": {"Y": 1.46, "Sc": null, "Sb": -2.25}, "mean_basin_volumes_Å3": {"Y": 18.7, "Sc": 15.8, "Sb": 41.1}, "electrons_outside_the_atoms_per_formula_unit": null}, "structure": {"origin_choice": 2, "cell": {"a": 4.341, "c": 8.187}, "sites": [["Y", "2c", 0.25, 0.25, 0.3498], ["Sc", "2a", 0.75, 0.25, 0], ["Sb", "2c", 0.25, 0.25, 0.7356]], "relaxed_in": "r²SCAN", "starting_structure": "a calculated one from the Materials Cloud three-dimensional crystals database, as copied in the data set Massive Atomic Diversity"}, "ground_state": {"method": "r²SCAN", "program": "our DFT code", "energy_above_hull_meV_per_atom": 0, "magnetic_order": "ferromagnetic", "kind_of_order_is_decided_in_this_method": false}, "notes_on_the_results": {"notes": ["The density has maxima away from the nuclei, whose 0.18 electrons per formula unit belong to no atom.", "Some are so faint that a small change of the density could remove them. Sc has +0.97 e with them and about +0.83 without, so its charge is not settled.", "The remaining notes are on the crystal's structure and ground state.", "Learned potentials relaxed some other structures of this formula and put them higher, and DFT didn't calculate them, so one may still be lower.", "The magnetic order is undecided, since the lowest states are too close to rank with confidence. DFT often gives a metal weak moments that the real one lacks, so this one's may not be real."]}, "run_times": {"this_property": ["Our DFT code, r²SCAN single point with Bader charges (6 atoms, 576 k-points, spin-polarised): 59 s on 4 vCPUs (AMD EPYC)."]}}